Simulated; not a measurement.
{"formula": "CaAlTaO5", "space_group": "C2/c", "property": "shifts of the vibrations at Γ with pressure", "method": {"name": "harmonic modes at Γ, from force constants by perturbation theory in r²SCAN, in cells with 2% less and more volume, with the shape and atoms relaxed", "program": "The DFT code, with our own scripts for the modes and their slopes", "known_error": "In our tests on 14 insulators without moments, half of 62 measured slopes, all under 10 cm⁻¹ per GPa, were met within 0.4, and nine in ten within 1.1."}, "notes": ["A Grüneisen parameter is −d ln ν/d ln V, and a slope is that times the frequency over the bulk modulus, both at zero pressure and 0 K.", "Under 50 cm⁻¹ neither a Grüneisen parameter nor a slope counts as a value, since a small error in the forces can change them much.", "In our tests, two codes' Grüneisen parameters differed by up to 0.15 for lines above 170 cm⁻¹, and mostly by up to 0.4 for those from 90 to 150, and none under 90 was compared. For a line near 90 cm⁻¹ that pressure softens fast, they were −5.9 and −4.4.", "Polar modes are taken at their transverse frequencies.", "The cell's angles change too, so the axes' changes needn't add up to the volume's.", "Wavevectors q are in the reciprocal axes of the conventional cell. After ≡ comes the shortest equivalent one.", "The values leave out spin–orbit coupling.", "The remaining notes are on the crystal's structure and ground state.", "In a wide-gap oxide of Ti, V, Nb, Ta, Mo or W, the gap in r²SCAN is typically 0 to 15% below the measured edge of absorption, by our tests."], "caution": "Some of these results are doubtful; see the notes after them.", "values": {"highest_mode_slope_cm-1_per_GPa": 5.4, "highest_mode_gruneisen_parameter": 0.64, "least_gruneisen_parameter_of_modes_from_50_cm-1": -7.1, "modes": [{"frequency_cm-1": 44, "symmetry": "Bg", "allowed_in": "Raman", "gruneisen_parameter": null, "slope_cm-1_per_GPa": null, "kinetic_energy_and_motion": "Ca 72%, O 26%"}, {"frequency_cm-1": 59, "symmetry": "Bu", "allowed_in": "infrared", "gruneisen_parameter": -7.1, "slope_cm-1_per_GPa": -3.7, "kinetic_energy_and_motion": "Ca 79%"}, {"frequency_cm-1": 94, "symmetry": "Bu", "allowed_in": "infrared", "gruneisen_parameter": 2.1, "slope_cm-1_per_GPa": 1.8, "kinetic_energy_and_motion": "Ta 70%, O 18%"}, {"frequency_cm-1": 111, "symmetry": "Au", "allowed_in": "infrared", "gruneisen_parameter": 0.2, "slope_cm-1_per_GPa": 0.2, "kinetic_energy_and_motion": "Ta 65%, O 30%"}, {"frequency_cm-1": 132, "symmetry": "Bu", "allowed_in": "infrared", "gruneisen_parameter": 1.5, "slope_cm-1_per_GPa": 1.7, "kinetic_energy_and_motion": "O 53%, Ta 29%"}, {"frequency_cm-1": 135, "symmetry": "Bg", "allowed_in": "Raman", "gruneisen_parameter": 0.6, "slope_cm-1_per_GPa": 0.7, "kinetic_energy_and_motion": "O 63%, Ca 26%"}, {"frequency_cm-1": 158, "symmetry": "Ag", "allowed_in": "Raman", "gruneisen_parameter": 1.8, "slope_cm-1_per_GPa": 2.5, "kinetic_energy_and_motion": "O 63%, Ca 26%"}, {"frequency_cm-1": 171, "symmetry": "Bg", "allowed_in": "Raman", "gruneisen_parameter": 0.38, "slope_cm-1_per_GPa": 0.6, "kinetic_energy_and_motion": "O 84%"}, {"frequency_cm-1": 204, "symmetry": "Au", "allowed_in": "infrared", "gruneisen_parameter": 0.26, "slope_cm-1_per_GPa": 0.5, "kinetic_energy_and_motion": "Ta 74%"}, {"frequency_cm-1": 207, "symmetry": "Bu", "allowed_in": "infrared", "gruneisen_parameter": 1.13, "slope_cm-1_per_GPa": 2.1, "kinetic_energy_and_motion": "Ca 42%, O 36%, Ta 17%"}, {"frequency_cm-1": 218, "symmetry": "Bu", "allowed_in": "infrared", "gruneisen_parameter": 1.34, "slope_cm-1_per_GPa": 2.6, "kinetic_energy_and_motion": "O 65%, Ca 23%"}, {"frequency_cm-1": 219, "symmetry": "Bg", "allowed_in": "Raman", "gruneisen_parameter": 4.29, "slope_cm-1_per_GPa": 8.4, "kinetic_energy_and_motion": "Ca 91%"}, {"frequency_cm-1": 243, "symmetry": "Au", "allowed_in": "infrared", "gruneisen_parameter": 0.16, "slope_cm-1_per_GPa": 0.3, "kinetic_energy_and_motion": "O 72%, Ta 22%"}, {"frequency_cm-1": 265, "symmetry": "Ag", "allowed_in": "Raman", "gruneisen_parameter": 1.75, "slope_cm-1_per_GPa": 4.1, "kinetic_energy_and_motion": "Ca 61%, O 34%"}, {"frequency_cm-1": 271, "symmetry": "Au", "allowed_in": "infrared", "gruneisen_parameter": 0.78, "slope_cm-1_per_GPa": 1.9, "kinetic_energy_and_motion": "Ca 60%, Ta 23%, O 16%"}, {"frequency_cm-1": 277, "symmetry": "Bu", "allowed_in": "infrared", "gruneisen_parameter": 0.92, "slope_cm-1_per_GPa": 2.3, "kinetic_energy_and_motion": "O 65%, Ca 17%"}, {"frequency_cm-1": 280, "symmetry": "Bg", "allowed_in": "Raman", "gruneisen_parameter": 0.46, "slope_cm-1_per_GPa": 1.1, "kinetic_energy_and_motion": "O 68%, Al 31%"}, {"frequency_cm-1": 286, "symmetry": "Bu", "allowed_in": "infrared", "gruneisen_parameter": 0.79, "slope_cm-1_per_GPa": 2.0, "kinetic_energy_and_motion": "O 77%, Ta 17%"}, {"frequency_cm-1": 287, "symmetry": "Ag", "allowed_in": "Raman", "gruneisen_parameter": 0.86, "slope_cm-1_per_GPa": 2.2, "kinetic_energy_and_motion": "O 77%"}, {"frequency_cm-1": 288, "symmetry": "Au", "allowed_in": "infrared", "gruneisen_parameter": 0.65, "slope_cm-1_per_GPa": 1.7, "kinetic_energy_and_motion": "O 67%, Ta 16%"}, {"frequency_cm-1": 301, "symmetry": "Bu", "allowed_in": "infrared", "gruneisen_parameter": -0.33, "slope_cm-1_per_GPa": -0.9, "kinetic_energy_and_motion": "O 82%"}, {"frequency_cm-1": 352, "symmetry": "Ag", "allowed_in": "Raman", "gruneisen_parameter": 0.97, "slope_cm-1_per_GPa": 3.0, "kinetic_energy_and_motion": "O 99%"}, {"frequency_cm-1": 360, "symmetry": "Bg", "allowed_in": "Raman", "gruneisen_parameter": 0.03, "slope_cm-1_per_GPa": 0.1, "kinetic_energy_and_motion": "O 77%, Al 23%"}, {"frequency_cm-1": 366, "symmetry": "Au", "allowed_in": "infrared", "gruneisen_parameter": 1.36, "slope_cm-1_per_GPa": 4.4, "kinetic_energy_and_motion": "O 88%"}, {"frequency_cm-1": 394, "symmetry": "Bg", "allowed_in": "Raman", "gruneisen_parameter": 0.62, "slope_cm-1_per_GPa": 2.2, "kinetic_energy_and_motion": "O 85%"}, {"frequency_cm-1": 397, "symmetry": "Au", "allowed_in": "infrared", "gruneisen_parameter": 0.51, "slope_cm-1_per_GPa": 1.8, "kinetic_energy_and_motion": "O 83%"}, {"frequency_cm-1": 443, "symmetry": "Ag", "allowed_in": "Raman", "gruneisen_parameter": 1.45, "slope_cm-1_per_GPa": 5.7, "kinetic_energy_and_motion": "O 97%"}, {"frequency_cm-1": 444, "symmetry": "Bu", "allowed_in": "infrared", "gruneisen_parameter": 0.59, "slope_cm-1_per_GPa": 2.4, "kinetic_energy_and_motion": "O 47%, Al 43%"}, {"frequency_cm-1": 465, "symmetry": "Au", "allowed_in": "infrared", "gruneisen_parameter": 1.32, "slope_cm-1_per_GPa": 5.5, "kinetic_energy_and_motion": "O 84%"}, {"frequency_cm-1": 511, "symmetry": "Au", "allowed_in": "infrared", "gruneisen_parameter": 0.33, "slope_cm-1_per_GPa": 1.5, "kinetic_energy_and_motion": "O 60%, Al 32%"}, {"frequency_cm-1": 514, "symmetry": "Ag", "allowed_in": "Raman", "gruneisen_parameter": 0.71, "slope_cm-1_per_GPa": 3.2, "kinetic_energy_and_motion": "O 73%, Al 26%"}, {"frequency_cm-1": 516, "symmetry": "Bg", "allowed_in": "Raman", "gruneisen_parameter": 0.78, "slope_cm-1_per_GPa": 3.6, "kinetic_energy_and_motion": "O 66%, Al 33%"}, {"frequency_cm-1": 517, "symmetry": "Bu", "allowed_in": "infrared", "gruneisen_parameter": 0.66, "slope_cm-1_per_GPa": 3.1, "kinetic_energy_and_motion": "O 59%, Al 34%"}, {"frequency_cm-1": 534, "symmetry": "Ag", "allowed_in": "Raman", "gruneisen_parameter": 0.67, "slope_cm-1_per_GPa": 3.2, "kinetic_energy_and_motion": "O 86%"}, {"frequency_cm-1": 558, "symmetry": "Bg", "allowed_in": "Raman", "gruneisen_parameter": 0.69, "slope_cm-1_per_GPa": 3.4, "kinetic_energy_and_motion": "O 72%, Al 26%"}, {"frequency_cm-1": 563, "symmetry": "Bu", "allowed_in": "infrared", "gruneisen_parameter": 1.33, "slope_cm-1_per_GPa": 6.7, "kinetic_energy_and_motion": "O 99%"}, {"frequency_cm-1": 700, "symmetry": "Bu", "allowed_in": "infrared", "gruneisen_parameter": 0.83, "slope_cm-1_per_GPa": 5.2, "kinetic_energy_and_motion": "O 68%, Al 32%; stretches Al–O"}, {"frequency_cm-1": 728, "symmetry": "Au", "allowed_in": "infrared", "gruneisen_parameter": 1.06, "slope_cm-1_per_GPa": 6.9, "kinetic_energy_and_motion": "O 66%, Al 34%; stretches Al–O"}, {"frequency_cm-1": 729, "symmetry": "Bg", "allowed_in": "Raman", "gruneisen_parameter": 1.22, "slope_cm-1_per_GPa": 7.9, "kinetic_energy_and_motion": "O 80%, Al 20%; stretches Al–O"}, {"frequency_cm-1": 750, "symmetry": "Bg", "allowed_in": "Raman", "gruneisen_parameter": 0.75, "slope_cm-1_per_GPa": 5.0, "kinetic_energy_and_motion": "O 81%, Al 19%; stretches Al–O"}, {"frequency_cm-1": 759, "symmetry": "Bu", "allowed_in": "infrared", "gruneisen_parameter": 1.03, "slope_cm-1_per_GPa": 7.0, "kinetic_energy_and_motion": "O 75%, Al 25%; stretches Al–O"}, {"frequency_cm-1": 765, "symmetry": "Ag", "allowed_in": "Raman", "gruneisen_parameter": 0.99, "slope_cm-1_per_GPa": 6.8, "kinetic_energy_and_motion": "O 73%, Al 27%; stretches Al–O"}, {"frequency_cm-1": 811, "symmetry": "Au", "allowed_in": "infrared", "gruneisen_parameter": 0.34, "slope_cm-1_per_GPa": 2.5, "kinetic_energy_and_motion": "O 96%; stretches Al–O"}, {"frequency_cm-1": 877, "symmetry": "Ag", "allowed_in": "Raman", "gruneisen_parameter": 0.26, "slope_cm-1_per_GPa": 2.0, "kinetic_energy_and_motion": "O 98%; stretches Al–O"}, {"frequency_cm-1": 945, "symmetry": "Bg", "allowed_in": "Raman", "gruneisen_parameter": 0.64, "slope_cm-1_per_GPa": 5.4, "kinetic_energy_and_motion": "O 90%"}], "bulk_modulus_GPa": 112, "percent_change_of_axes_for_1_percent_of_volume": {"a": 0.63, "b": 0.15, "c": 0.39}}, "structure": {"cell": {"a": 6.719, "b": 8.939, "c": 7.368, "beta": 114.4}, "sites": [["Ca", "4e", 0, 0.3325, 0.25], ["Al", "4e", 0, 0.6835, 0.25], ["Ta", "4a", 0, 0, 0], ["O", "4e", 0, 0.0744, 0.25], ["O", "8f", 0.1037, 0.2038, 0.6128], ["O", "8f", 0.1913, 0.4419, 0.9127]], "relaxed_in": "r²SCAN", "starting_structure": "a calculated one from the Materials Project"}, "ground_state": {"method": "r²SCAN", "program": "dft", "energy_above_hull_meV_per_atom": 7, "magnetic_order": "none"}, "notes_on_the_results": {"notes": ["Its harmonic spectrum, by frozen waves, has a mode of 15i cm⁻¹ at the zone-boundary point q = (1, 0, 0) ≡ (0, 1, 0), so the crystal may distort at 0 K, and all of this is for the undistorted structure."]}, "run_times": {"this_property": ["r²SCAN relaxation in a fixed cell, 9 runs (16 atoms, 245 k-points): from 9 s (1 step) to 21 s (5 steps) on 16 vCPUs (AMD EPYC), summing to 2.2 min.", "r²SCAN DFPT Γ-point phonons with their ground state, 3 runs (16 atoms, 48 k-points): 17 to 24 s each on 16 vCPUs, summing to 61 s.", "Together these used 51 vCPU-minutes."]}}